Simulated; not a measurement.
{"formula": "NaLi2NpBr8", "space_group": "P-1", "property": "relaxed structure and formation energy", "method": {"name": "r²SCAN+rVV10", "program": "dft", "known_error": "On compounds of Pa to Cm in our tests, with or without rVV10, it missed over 50 measured formation enthalpies by 0.07 to 0.08 eV per atom and 147 volumes by 2.2% on average."}, "notes": ["A learned potential took the relaxation's first steps, and DFT finished it. No distortion of lower symmetry was looked for, except any that an order of spins or orbitals brings, so the crystal may be unstable against one.", "In our tests the cohesive energies of Th to Cm missed by up to 1 eV per atom.", "A label such as Br1 counts that element's sites, in the structure's order.", "The formation energy is relative to bcc Na, bcc Li, α-Np and solid Br₂.", "A partly filled 5f shell has several states in r²SCAN, and a calculation can end in one that is up to 0.1 eV per atom above the lowest, with another gap and another ranking of the magnetic orders.", "The moments on neptunium are the spins alone, without the orbital moment, which opposes the spin and is usually as large or larger. The real moments on neptunium, and their order, may be quite different, or they may vanish.", "Neptunium has no stable isotope, so this crystal is radioactive.", "Its gap is called direct or indirect in the zone of the magnetic cell, which is twice as large as the crystal's primitive cell and folds its bands. r²SCAN puts the filled 5f levels of neptunium too high and the empty ones too low, so the real gap may be much wider than r²SCAN's, as it was by 1.5 to 2 eV in our tests of three dioxides.", "r²SCAN+rVV10 can choose the wrong magnetic order, or give one to a crystal that really has none."], "caution": "Some of these results are doubtful; see the notes after them.", "structure": {"cell": {"a": 6.642, "b": 6.812, "c": 8.478, "alpha": 73.33, "beta": 91.36, "gamma": 77.9}, "sites": [["Na", "1a", 0, 0, 0], ["Li", "2i", 0.4497, 0.3555, 0.1599], ["Np", "1b", 0, 0, 0.5], ["Br", "2i", 0.0878, 0.2663, 0.2113], ["Br", "2i", 0.1347, 0.227, 0.6688], ["Br", "2i", 0.377, 0.7502, 0.5379], ["Br", "2i", 0.4039, 0.7401, 0.077]], "relaxed_in": "r²SCAN+rVV10", "before_relaxation": {"source": "a calculated one from the Alexandria database", "space_group": "P-1", "cell": {"a": 6.877, "b": 7.398, "c": 8.982, "alpha": 70.84, "beta": 88.28, "gamma": 76.9}, "sites": [["Na", "1a", 0, 0, 0], ["Li", "2i", 0.4646, 0.363, 0.1642], ["Np", "1b", 0, 0, 0.5], ["Br", "2i", 0.1299, 0.2195, 0.2233], ["Br", "2i", 0.1362, 0.2017, 0.6549], ["Br", "2i", 0.3546, 0.7361, 0.5551], ["Br", "2i", 0.378, 0.7273, 0.0605]]}}, "values": {"formation_energy_eV_per_atom": -1.482, "cohesive_energy_eV_per_atom": 3.24, "band_gap_eV": 0.65, "gap_is_direct": false, "least_direct_gap_eV": 0.69, "density_g_per_cm3": 4.24, "volume_Å3_per_atom": 29.82, "magnetic_order": "antiferromagnetic", "kind_of_order_is_decided_in_this_method": false, "net_moment_μB_per_formula_unit": 0.0, "dimensions_of_bonding": 3, "is_polar": false, "nearest_neighbours_Å": {"Li–Br": 2.45, "Np–Br": 2.65, "Na–Br": 2.83}, "neighbours": {"Na": "6 Br (2 at 2.83, 2 at 3.02 and 2 at 3.05 Å) [NaBr₆ octahedron, angles 78 to 102°]", "Li": "4 Br (1 at 2.45, 1 at 2.46 and 2 at 2.62 Å) [LiBr₄, with angles of 101 to 128°]", "Np": "6 Br (2 at 2.65, 2 at 2.67 and 2 at 2.75 Å) [NpBr₆ octahedron]", "Br1": "1 Li at 2.62 Å, 1 Np at 2.75 Å and 1 Na at 3.02 Å", "Br2": "1 Np at 2.65 Å and 1 Na at 3.05 Å", "Br3": "1 Li at 2.62 Å and 1 Np at 2.67 Å", "Br4": "2 Li at 2.45 and 2.46 Å (77° apart) and 1 Na at 2.83 Å"}, "shortest_distances_of_other_pairs_Å": {"Li–Li": 3.04}}, "notes_on_the_results": {"notes": ["The lowest orders that were compared lie within 1 meV per magnetic atom of each other, so in this method the crystal would order only below about 10 K, if at all, unless other pairs of spins couple more strongly.", "Through its 6 Br, Na shares edges with 2 Np, and corners with 6 Li. Through its 4 Br, Li shares an edge with 1 Li, and corners with 3 Na and 2 Np. Through its 6 Br, Np shares edges with 2 Na, and corners with 4 Li.", "No energy above the hull was calculated in this method.", "The magnetic order is undecided, since the lowest states are too close to rank with confidence.", "The f electrons can settle in several states here, and a plain start needn't reach the lowest. So after a first relaxation and search of the magnetic orders, the DFT code searched for it, on coarse settings and with no symmetry imposed. The r²SCAN+rVV10 structure and order were then found again, starting from that search's orbitals. A lower state may still exist, as in a larger cell. Each search of the orbitals was also tried with a negligible U, of 10⁻⁶ eV, which can change where it ends. The crystal isn't compared with competing phases, since their orbitals weren't searched in that way. The ground state wasn't run with spin–orbit coupling."]}, "run_times": {"relaxation_and_ground_state": ["The learned potential PET-OMat, first guess at the structure, which DFT may not use (12 atoms): 10 s on 4 vCPUs (AMD EPYC).", "r²SCAN+rVV10 single point, 27 runs: from 16 s (12 atoms, 60 k-points, light settings) to 6.4 min (24 atoms, 72 k-points, spin-polarised) on 16 vCPUs, summing to 42 min.", "r²SCAN+rVV10 single point, 21 runs: from 37 s (12 atoms, 60 k-points, light settings) to 7.5 min (24 atoms, 32 k-points, spin-polarised) on 4 vCPUs (Intel Xeon), summing to 61 min.", "r²SCAN+rVV10 relaxation, 3 runs (12 atoms, 60 k-points, spin-polarised): from 4.6 min (7 steps) to 6.0 min (9 steps) on 16 vCPUs (Intel Xeon), summing to 16 min.", "r²SCAN+rVV10 search for the lowest filling of the orbitals, 6 runs (spin-polarised, light settings): from 60 s (12 atoms, 12 k-points) to 3.7 min (24 atoms, 6 k-points) on 4 vCPUs (Intel Xeon), summing to 15 min.", "r²SCAN+rVV10 single point with band energies, 2 runs (24 atoms, 60 k-points, spin-polarised): 8.0 min (bands at 53 k-points) and 9.5 min (bands at 108 k-points) on 16 vCPUs (Intel Xeon).", "Together these used 25 vCPU-hours."]}}